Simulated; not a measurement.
{"formula": "Ca2Mn3O8", "space_group": "C2/m", "property": "magnetic ground state among collinear orders", "method": {"name": "r²SCAN+U (U = 1.7 eV on Mn)", "program": "dft", "known_error": "On oxides and halides with a U in our tests, it told rightly whether a magnet has a net moment or is an antiferromagnet in 158 of 184, missed measured ordered moments by 0.3 μB on average, and gave an order to 10 of 11 that really have none."}, "notes": ["The moments are spins alone, and a site's is that within a sphere whose radius is about 0.4 of its atom's shortest bond.", "A label such as Mn1 counts that element's sites, in the structure's order.", "In our tests on oxides, the gap in r²SCAN with a U missed measured ones by 0.5 eV on average, and was about as often too wide as too narrow."], "caution": "Some of these results are doubtful; see the notes after them.", "structure": {"cell": {"a": 11.021, "b": 5.841, "c": 4.947, "beta": 109.66}, "sites": [["Ca", "4i", 0.2759, 0, 0.8347], ["Mn", "2a", 0, 0, 0], ["Mn", "4h", 0, 0.2588, 0.5], ["O", "4i", 0.0964, 0, 0.4024], ["O", "4i", 0.3973, 0, 0.5419], ["O", "8j", 0.1004, 0.2223, 0.8913]], "relaxed_in": "r²SCAN+U (U = 1.7 eV on Mn)", "starting_structure": "a measured one from the Crystallography Open Database"}, "values": {"magnetic_order": "ferromagnetic", "kind_of_order_is_decided_in_this_method": false, "net_moment_μB_per_formula_unit": 9.0, "magnetisation_T": 0.7, "site_moments_μB": {"Mn1": 2.64, "Mn2": 2.6, "O1": -0.04}, "list_of_orders": [{"order": "parallel spins", "energy_meV_per_magnetic_atom": 0}, {"order": "spins opposed in none of the Mn2–Mn2 pairs at 2.82 Å, none of the Mn1–Mn2 pairs at 2.90 Å, all at 5.41 Å and all of the Mn2–Mn2 pairs at 5.51 Å", "energy_meV_per_magnetic_atom": 0.2}, {"order": "spins opposed in all of the Mn2–Mn2 pairs at 2.82 Å, none of the Mn1–Mn2 pairs at 2.90 Å, half at 5.41 Å and half of the Mn2–Mn2 pairs at 5.51 Å", "energy_meV_per_magnetic_atom": 0.9}]}, "measured": ["The measured magnetic order is antiferromagnetic, in a canted up-up-down-down pattern, at 4 K, by neutron diffraction, on a powder (Vera Stimpson et al., 2018).", "The measured ordered moment of its Mn atoms is 2.5 ± 0.2 μB, the larger of two Mn sites' moments, at 4 K, by neutron diffraction, on a powder (Vera Stimpson et al., 2018).", "A real order can be non-collinear, or repeat over a longer distance than any of the few arrangements that are calculated.", "An ordered moment that is measured by neutrons includes the orbital part, and in an antiferromagnet is lowered by zero-point fluctuations of the spins, while a calculated one is the spin within a sphere."], "ground_state": {"method": "r²SCAN+U", "program": "dft", "energy_above_hull_meV_per_atom": 0}, "notes_on_the_results": {"notes": ["By their coarse meshes of k-points, the list's energies can be several meV off.", "The magnetic order is undecided, since the lowest states are too close to rank with confidence. One of them has opposed spins and no net moment, and the values are for another.", "This is the lowest state found from 14 collinear starts. The list's distances and energies, per Mn, are from rougher runs with fewer k-points, on the structure relaxed from parallel spins. With the full k-points, and relaxed only where that promised a gain, the best other state lies 0.2 meV per Mn higher. The gap depends on the order: in r²SCAN+U and on the same k-points, another state, with opposed spins and no net moment, has a gap that is 0.08 eV wider. In the rougher runs, an opposed order at +2.5 meV per Mn has a gap in r²SCAN+U that is 0.29 eV wider than parallel spins'. The list leaves out further states, from +2.1 up."]}}